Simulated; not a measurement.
{"formula": "Fe3Pt2", "space_group": "I4/mmm", "property": "magnetocrystalline anisotropy and orbital moments", "method": {"name": "r²SCAN with spin–orbit coupling, in the projected form, by second variation, summed by tetrahedra", "program": "dft", "known_error": "On 20 ferromagnetic metals in our tests, given their measured structures and orders, it had the measured easy direction for 16 and the anisotropy constant within a factor of two for 10, but another order can reverse its sign. r²SCAN has no unique form for spins that can tilt. On 60 random magnets with small cells, in the DFT code but with smearing, older PAW data and coarser k-meshes, the spin–orbit part in its multicollinear form, which we trust less, differed from the projected form's by a median of 21%, and had the other sign for 6. In the projected form, second variation came within 10% of self-consistent runs for 56 of the 58 of those that had both."}, "notes": ["The anisotropy field is 2K/M, the magnetic hardness is √(K/μ₀M²), and the bound on the energy product is for a coercivity as large as that field.", "With so heavy an element, second variation can be a third off a self-consistent result.", "The anisotropy is for 0 K, and includes the dipolar energy. We haven't tested the orbital moments against measurements.", "An element's sites are numbered as they come in the structure.", "The remaining notes are on the crystal's structure and ground state.", "r²SCAN puts the magnetic metals Cr, Fe and Co too low in energy beside many of their compounds, so one that has been made can seem unstable, most of all where that element is among its competing phases.", "r²SCAN can give a metal moments that are too large, or that the real one lacks, and can choose the wrong order."], "structure": {"cell": {"a": 2.747, "c": 18.068}, "sites": [["Fe", "2a", 0, 0, 0], ["Fe", "4e", 0, 0, 0.2039], ["Pt", "4e", 0, 0, 0.3954]], "relaxed_in": "r²SCAN", "starting_structure": "a calculated one from the Alexandria database"}, "values": {"anisotropy_constant_MJ_per_m3": 5.16, "anisotropy_energy_meV_per_magnetic_atom": 0.73, "easy_axis": "c", "direction_is_clear_of_the_k_point_error": true, "anisotropy_field_T": 7.4, "magnetic_hardness_parameter": 1.46, "bound_on_the_energy_product_kJ_per_m3": 604, "spin_magnetisation_T": 1.74, "orbital_moments_μB": {"spins along c": {"Fe1": 0.072, "Fe2": 0.068, "Pt": 0.087}, "spins along a": {"Fe1": 0.071, "Fe2": 0.062, "Pt": 0.088}}}, "ground_state": {"method": "r²SCAN", "program": "dft", "energy_above_hull_meV_per_atom": 26, "magnetic_order": "ferromagnetic"}, "notes_on_the_results": {"notes": ["Spin–orbit coupling is added to the collinear state by second variation. In r²SCAN the spin moments within atomic spheres are Fe1 3.33, Fe2 3.18, Pt 0.43 μB. The magnetic atoms are taken to be those of Fe1 and Fe2.", "The easy axis is c. Spins at right angles to it, along a, cost 0.73 meV per magnetic atom more, so K = 5.16 MJ/m³, to within about 0.12 from the k-points and how they are summed.", "In meV per magnetic atom, the energy along a less that along c is made of +0.78 from spin–orbit coupling in second variation with smearing, −0.01 from removing the smearing and −0.04 from the dipolar fields between the atoms (without a sample's shape). Half the change in each element's spin–orbit energy is Fe −0.14, Pt +0.85. That splits what two elements cause together equally between them, and would add up to the first part if second order were exact.", "Orbital moments are means over a site's atoms, projected on orthogonalised (Löwdin) atomic orbitals, in second variation, and positive where parallel to the atom's spin.", "The dipolar part is summed over the spin density of the run without spin–orbit coupling. It leaves out each atom's field on itself, taking an atom to be all the points that lie nearest to it.", "In its projected form, r²SCAN sees the spin density only along the direction that is being tested, so a tilt of the spins away from that direction has no exchange field.", "The finest k-mesh has 18,225 points. The directions' energies are summed on it by tetrahedra, which have no smearing but converge more slowly with the k-mesh. The density, the spin and orbital moments and the elements' shares have a Gaussian smearing of 0.1 eV. The PAW data and the cutoff, of 627 eV, are the defaults of the DFT code.", "The remaining notes are on the crystal's structure and ground state.", "Another structure of this formula, one built by analogy with a form of Fe₃Ni₂, in space group P4/mmm, lies 10 meV per atom below the crystal."]}, "run_times": {"this_property": ["r²SCAN single point (5 atoms, 675 k-points, spin-polarised): 12 s on 4 vCPUs (Intel Xeon).", "NumPy and SciPy, dipolar sum over the spin density: 2 s on 4 vCPUs (Intel Xeon).", "r²SCAN single point with force-theorem magnetic anisotropy, continued from the converged state, 2 runs (5 atoms, 675 k-points, spin-polarised): 87 s (5,400-point k-mesh for the non-self-consistent bands) and 2.9 min (18,225-point k-mesh for the non-self-consistent bands) on 4 vCPUs (Intel Xeon).", "Together these used 18 vCPU-minutes."]}}